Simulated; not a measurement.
{"formula": "ZrTiCo", "space_group": "P2_1/m", "property": "optical response and colour of a metal", "method": {"name": "r²SCAN", "program": "dft", "known_error": "In our tests on 21 metals, its reflectance near 633 nm missed the measured one by 4 percentage points in the median, but by 19 to 28 in copper, TiN and AuAl₂, and in an earlier test by 38 in VN."}, "notes": ["The spectrum is that of independent particles, without local fields or spin–orbit coupling. The free electrons' damping isn't calculated, but taken as 0.1 eV. The transitions between bands are smeared by 0.1 eV, and their lifetimes, which would smooth peaks and dips, are left out.", "A reflectance is a flat surface's at normal incidence, and the colour is that of its mirror reflection in daylight. They and ε are means over polarisations. The film is free-standing and has that mean ε, and the sunlight is AM1.5G. The sphere is far smaller than the wavelength, and a value for a range is a mean over photon energy.", "The lowest plasmon is taken as the first energy at which ε₁ rises through zero with an ε₂ under 2, or under 5 if that zero is sharp. The strongest peak of energy loss can lie far higher. Over 8 eV ε₁ often grazes zero, so the plasmon can be many eV wide, and another zero could have counted. Its energy hasn't been tested against measurement.", "The remaining notes are on the crystal's structure and ground state.", "r²SCAN puts the magnetic metals Cr, Fe and Co too low in energy beside many of their compounds, so one that has been made can seem unstable, most of all where that element is among its competing phases."], "structure": {"cell": {"a": 5.117, "b": 3.926, "c": 5.35, "beta": 107.56}, "sites": [["Zr", "2e", 0.0718, 0.25, 0.2665], ["Ti", "2e", 0.4507, 0.25, 0.8149], ["Co", "2e", 0.6394, 0.25, 0.4383]], "relaxed_in": "r²SCAN", "starting_structure": "a calculated one from the Alexandria database"}, "values": {"unscreened_plasma_energy_of_free_electrons_eV": 2.34, "least_unscreened_plasma_energy_over_polarisations_eV": 1.83, "polarisation_of_plasmon_and_onset": "in the direction in which the crystal conducts best", "lowest_plasmon_eV": 16.23, "interband_onset_eV": null, "reflectance_percent": {"450 nm": 52, "550 nm": 53, "633 nm": 54, "650 nm": 55}, "permittivity_at_633_nm": {"ε1": 1.4, "ε2": 22}, "interband_ε2": {"0.5 eV": 87, "0.75 eV": 66, "1 eV": 41, "1.25 eV": 31, "1.5 eV": 31, "2 eV": 22, "3 eV": 19, "5 eV": 9.7}, "colour_CIELAB": {"L*": 78, "a*": 0, "b*": 1, "C*": 2}, "sunlight_absorbed_by_an_opaque_piece_percent": 41, "daylight_through_a_10_nm_film_percent": 21, "width_of_hyperbolic_range_eV": 0.0, "absorption_of_a_small_sphere_in_water_um2_per_um3": {"400 to 700 nm": 12, "700 to 1350 nm": 4.6}, "mean_interband_ε2_from_800_to_2500_nm": 48}, "ground_state": {"method": "r²SCAN", "program": "dft", "energy_above_hull_meV_per_atom": 147, "magnetic_order": "none"}, "notes_on_the_results": {"notes": ["The free electrons' plasma energy is 2.34 eV (2.7 along b, 2.4 at 26° from a and 1.8 at 44° from c). The plasmon is given for light polarised in the direction in which the crystal conducts best. That polarisation's ε₁ first rises through zero at 0.30 eV, but with an ε₂ of 129 that is too damped to count as a plasmon. The lowest zero that is sharp, or has little loss, is the plasmon at 16.23 eV.", "For light polarised in the direction in which the crystal conducts best, the ε₂ of the transitions between bands is already over 1 at 0.3 eV, the lowest energy that is looked at, so no onset is given. A clear window, in which it stays under 1 just above the plasmon, is looked for only where the plasmon lies under 5 eV.", "At 633 nm, by axis, ε is −3.4 + 22i nearly perpendicular to the ab plane, 2.6 + 21i at 8° from a and 5.0 + 23i along b. Depending on the polarisation, the reflectance runs from 53 to 58%, a contrast of 5 points.", "The absorption of a small sphere of it in water has no strong, clear peak between 0.5 and 5 eV, but rises to 52 μm² per μm³ by 5 eV. The sphere's plasmon needs ε₁ near −3.5 and a small ε₂.", "From 0.67 eV to 3.23 eV, ε₁ is negative for one polarisation and positive for another, and that is the widest of several such stretches. But to count as hyperbolic it has to be larger in size than ε₂ in both, and no such range is 0.05 eV wide. Within that stretch it comes nearest at 1.19 eV, where ε is −9.5 + 30i at 26° from c and 11 + 35i at 44° from a.", "The remaining notes are on the crystal's structure and ground state.", "Another structure of this formula, one from Alexandria in space group Imma, lies 84 meV per atom below the crystal."]}, "run_times": {"this_property": ["r²SCAN single point with independent-particle optics (6 atoms, 588 k-points, 294-point k-mesh for the optics, 103 bands, k·p interpolation between the k-points): 1.7 min on 4 vCPUs (Intel Xeon)."]}}